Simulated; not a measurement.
{"formula": "LaHo3S6", "space_group": "P2_1/m", "property": "effective masses", "method": {"name": "r²SCAN without spin–orbit coupling or phonons, as the bare bands' conductivity masses, averaged over each edge's carriers at 300 K", "program": "Our DFT code and BoltzTraP2 26.3.1", "known_error": "We have no test with 4f electrons in the core, and in our tests against HSE06 with spin–orbit coupling, r²SCAN's mean masses were 8% off for the electrons of 12 semiconductors and 13% off for the holes of nine, which were mostly too light."}, "notes": ["A carrier's mass is the harmonic mean over directions.", "The distance to the next band is the least at one k-point, among the states within 0.1 eV of the edge.", "Real 4f levels, which are left out, can lie within the gap, and then take the place of a band edge.", "The remaining notes are on the crystal's structure and ground state.", "Ho is calculated as trivalent, with its 4f electrons held in the core, so their moment and levels are left out. Its PAW file is pslibrary's, regenerated with an added f projector that was set by agreement with VASP.", "The gap in r²SCAN is typically 20 to 30% too narrow, by our tests."], "values": {"electron_mass_mₑ": 0.72, "electron_masses_by_direction_mₑ": {"along b": 0.44, "at 18° from the normal to the ab plane": 0.86, "at 18° from a": 1.4}, "electron_density_of_states_mass_mₑ": 0.79, "effective_density_of_conduction_states_at_300_K_per_cm3": 1.8e+19, "conduction_bottom_at": "Γ", "distance_to_the_next_conduction_band_eV": 0.62, "hole_mass_mₑ": 0.68, "hole_masses_by_direction_mₑ": {"at 4° from [10−1]": 0.33, "along b": 1.2, "at 5° from [101]": 1.7}, "hole_density_of_states_mass_mₑ": 0.84, "effective_density_of_valence_states_at_300_K_per_cm3": 1.9e+19, "valence_top_at": "Γ", "distance_to_the_next_valence_band_eV": 0.36}, "structure": {"cell": {"a": 11.066, "b": 3.997, "c": 11.337, "beta": 108.82}, "sites": [["La", "2e", 0.0512, 0.25, 0.1955], ["Ho", "2e", 0.1613, 0.25, 0.588], ["Ho", "2e", 0.4451, 0.25, 0.3334], ["Ho", "2e", 0.6788, 0.25, 0.0012], ["S", "2e", 0.1211, 0.25, 0.9632], ["S", "2e", 0.393, 0.25, 0.5563], ["S", "2e", 0.478, 0.25, 0.111], ["S", "2e", 0.7298, 0.25, 0.7702], ["S", "2e", 0.8017, 0.25, 0.2513], ["S", "2e", 0.9178, 0.25, 0.5916]], "relaxed_in": "r²SCAN", "starting_structure": "a calculated one from the Materials Project"}, "ground_state": {"method": "r²SCAN", "program": "our DFT code", "energy_above_hull_meV_per_atom": 0, "magnetic_order_without_4f_moments": "none"}, "run_times": {"this_property": ["Our DFT code, r²SCAN single point with band energies, 6 runs (20 atoms, 20 k-points): from 15 s (bands at 39 k-points) to 52 s (bands at 320 k-points) on 16 vCPUs (AMD EPYC), summing to 3.2 min.", "BoltzTraP2, band interpolation and Boltzmann transport (20 atoms, 4 bands, 563 irreducible k-points): 19 s on 4 vCPUs (AMD EPYC).", "Together these used 53 vCPU-minutes."]}}